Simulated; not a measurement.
{"formula": "Mg6RhIr", "space_group": "Pmm2", "property": "electric field gradients and quadrupole couplings", "method": {"name": "r²SCAN", "program": "dft", "known_error": "These runs use's own PAW data, which differ from the ground state's."}, "notes": ["The gradients are for atoms at rest. Vzz is the tensor's principal value of largest size. A coupling is the size of eQVzz/h, for the isotope's tabulated quadrupole moment Q (Stone, IAEA, INDC(NDS)-0833, 2021). A site's number counts its element's sites in the structure's order.", "Spin–orbit coupling is left out, which can move the gradients at and beside Ir. In our tests it moved some heavy elements' by next to nothing, and Bi's in Bi₂Se₃ by over half."], "caution": "Some of these results are doubtful; see the notes after them.", "values": {"sites": {"Mg1": {"Vzz_1e21_V_per_m2": 1.22, "asymmetry": 0.52, "isotope": "25Mg", "quadrupole_coupling_size_MHz": 5.88, "highest_NQR_line_MHz": 1.68}, "Mg2": {"Vzz_1e21_V_per_m2": 1.26, "asymmetry": 0.65, "isotope": "25Mg", "quadrupole_coupling_size_MHz": 6.04, "highest_NQR_line_MHz": 1.69}, "Mg3": {"Vzz_1e21_V_per_m2": 0.96, "asymmetry": 0.39, "isotope": "25Mg", "quadrupole_coupling_size_MHz": 4.62, "highest_NQR_line_MHz": 1.35}, "Mg4": {"Vzz_1e21_V_per_m2": -0.75, "asymmetry": 0.61, "isotope": "25Mg", "quadrupole_coupling_size_MHz": 3.63, "highest_NQR_line_MHz": 1.02}, "Rh": {"Vzz_1e21_V_per_m2": 1.44, "asymmetry": 0.49}, "Ir": {"Vzz_1e21_V_per_m2": -3.59, "asymmetry": 0.59, "Vzz_axis": "along c", "isotope": "191Ir", "quadrupole_coupling_size_MHz": 70.9, "highest_NQR_line_MHz": 37.4}}}, "structure": {"cell": {"a": 4.635, "b": 5.813, "c": 5.099}, "sites": [["Mg", "1a", 0, 0, 0], ["Mg", "1d", 0.5, 0.5, 0.2645], ["Mg", "2g", 0, 0.2502, 0.4616], ["Mg", "2h", 0.5, 0.2469, 0.7986], ["Rh", "1b", 0, 0.5, 0.9454], ["Ir", "1c", 0.5, 0, 0.3109]], "relaxed_in": "r²SCAN", "starting_structure": "a calculated one from the Open Quantum Materials Database"}, "ground_state": {"method": "r²SCAN", "program": "dft", "energy_above_hull_meV_per_atom": 39, "magnetic_order": "none"}, "notes_on_the_results": {"notes": ["By Löwdin's projections in the DFT code, Ir's d orbitals hold 8.77 electrons, and dxy + dx²−y² − (dxz + dyz)/2 − dz² is +0.03, with z along the axis of Vzz. These counts move charge from anions to cations, so they compare only between sites with like neighbours, and to about 0.03 electron. A positive imbalance makes Vzz more positive, but uneven p orbitals, which aren't counted, often outweigh it.", "The gradient at Ir is less sure than the known error says.", "At Mg1, Mg2, Mg3, Mg4 and Rh, a coarser mesh of k-points may change the gradient by up to a quarter, or by 0.04 × 10²¹ V/m² where it is small."]}, "run_times": {"this_property": ["r²SCAN single point with electric field gradients (8 atoms, 2,860 k-points): 1.9 min on 4 vCPUs (Intel Xeon).", "r²SCAN single point with electric field gradients on a coarser k-mesh as a check (8 atoms, 1,296 k-points): 38 s on 4 vCPUs (Intel Xeon).", "r²SCAN single point (8 atoms, 672 k-points): 36 s on 4 vCPUs (AMD EPYC).", "Together these used 12 vCPU-minutes."]}}